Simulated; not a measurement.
{"formula": "Cr2RhPt9", "space_group": "P4/mmm", "property": "orbital make-up of the electronic states", "method": {"name": "r²SCAN, with Löwdin's projections of the states", "program": "our DFT code", "known_error": "In our tests on 61 crystals, our DFT code and VASP agreed within 0.05 eV on a centre and 1 point on a share nine times in ten, but another choice of orbitals often changes a share by 10 to 60% of itself, and typically moves a centre by 0.1 eV, or by 0.3 for an early metal's d and 0.7 for a metal's p."}, "notes": ["Our DFT code projects the states on free atoms' orbitals, made orthogonal by Löwdin's method, and our own script averages over energy, so counts and shares are approximate.", "A shell's centre is the mean energy of the middle 80% of its filled states, over all its element's atoms, and its marks are the means around their 10% and 90% points. Its count includes its share of the bonds, so a formally empty shell has one too.", "Energies are from the Fermi level, and states are counted down to −12 eV, or −17 for Cr 3d. A shell may have gaps between its marks, so its centre is a mean and needn't be a level. Weight in a distant band can pull a mark far out, and the centre too.", "Densities of states are of both spins, and are converged to about 5%, except beside narrow peaks and in dips. Those at the Fermi level are averaged over about 0.1 eV, so beside a steep edge they take in its tail.", "The rest of the states lies in shells that aren't named, such as most elements' outer s, or in no orbital, as between the atoms. Most metals' empty p shells aren't projected on, so their neighbours' counts and shares take in part of that weight.", "These states are calculated without spin–orbit coupling, which would split Pt 5d.", "The remaining notes are on the crystal's structure and ground state.", "r²SCAN puts the magnetic metals Cr, Fe and Co too low in energy beside many of their compounds, so one that has been made can seem unstable, most of all where that element is among its competing phases.", "The magnetic orders were compared without spin–orbit coupling, which is strong on Rh, and can change which is lowest.", "r²SCAN can give a metal moments that are too large, or that the real one lacks, and can choose the wrong order."], "values": {"filled_shells": {"Cr 3d": {"electrons_per_atom": 4.9, "centre_eV": -2.19, "lower_mark_eV": -5.4, "upper_mark_eV": -0.4}, "Rh 4d": {"electrons_per_atom": 8.2, "centre_eV": -2.55, "lower_mark_eV": -5.7, "upper_mark_eV": -0.4}, "Pt 5d": {"electrons_per_atom": 8.9, "centre_eV": -3.66, "lower_mark_eV": -6.1, "upper_mark_eV": -1.0}}, "states_at_the_fermi_level_per_eV_per_atom": 1.28, "mean_states_per_eV_per_atom_in_ranges_from_the_fermi_level": {"−1.5 to 0 eV": 1.12, "−0.3 to 0 eV": 1.22, "0 to 0.3 eV": 1.16, "0 to 1.5 eV": 0.59}, "shares_at_the_fermi_level_percent": {"Pt 5d": 68, "Cr 3d": 18, "Rh 4d": 9, "the rest": 5}, "states_at_the_fermi_level_per_eV_per_atom_of_its_element": {"Cr 3d": 1.35, "Rh 4d": 1.41, "Pt 5d": 1.16}}, "structure": {"cell": {"a": 3.899, "c": 11.751}, "sites": [["Cr", "2g", 0, 0, 0.3321], ["Rh", "1a", 0, 0, 0], ["Pt", "1c", 0.5, 0.5, 0], ["Pt", "2e", 0, 0.5, 0.5], ["Pt", "2h", 0.5, 0.5, 0.3346], ["Pt", "4i", 0, 0.5, 0.169]], "relaxed_in": "r²SCAN", "starting_structure": "a calculated one from the Alexandria database"}, "ground_state": {"method": "r²SCAN", "program": "our DFT code", "energy_above_hull_meV_per_atom": 6, "magnetic_order": "antiferromagnetic"}, "notes_on_the_results": {"notes": ["Within 1.5 eV of the Fermi level the density of states, per eV and atom and averaged over about 0.1 eV, is highest (1.28) at −0.05 eV. Within 1.5 eV of the Fermi level it is lowest (0.17) at the upper end of that range."]}, "run_times": {"this_property": ["Our DFT code, r²SCAN single point with density of states (24 atoms, 7×7×7 k-mesh, 12×12×12 k-mesh for the density of states, spin-polarised): 3.2 min on 16 vCPUs (AMD EPYC)."]}}